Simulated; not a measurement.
{"formula": "La3Pd3Ge8", "space_group": "C2/m", "property": "electric field gradients and quadrupole couplings", "method": {"name": "r²SCAN", "program": "our DFT code", "known_error": "In our tests on 74 crystals, 83 quadrupole couplings of various elements lay typically 10% from the measured ones, and within 25% four times in five, though small ones can be far off."}, "notes": ["The gradients are for atoms at rest. Vzz is the tensor's principal value of largest size. A coupling is the size of eQVzz/h, for the isotope's tabulated quadrupole moment Q (Stone, IAEA, INDC(NDS)-0833, 2021). A site's number counts its element's sites in the structure's order."], "caution": "Some of these results are doubtful; see the notes after them.", "values": {"sites": {"La1": {"Vzz_1e21_V_per_m2": 8.67, "asymmetry": 0.33, "Vzz_axis": "along c", "isotope": "139La", "quadrupole_coupling_size_MHz": 43.2, "highest_NQR_line_MHz": 9.16}, "La2": {"Vzz_1e21_V_per_m2": 7.8, "asymmetry": 0.02, "Vzz_axis": "at 82° to its shortest bond (to Ge)", "isotope": "139La", "quadrupole_coupling_size_MHz": 38.8, "highest_NQR_line_MHz": 8.32}, "Pd1": {"Vzz_1e21_V_per_m2": -2.89, "asymmetry": 0.65, "isotope": "105Pd", "quadrupole_coupling_size_MHz": 46.1, "highest_NQR_line_MHz": 12.9}, "Pd2": {"Vzz_1e21_V_per_m2": 3.84, "asymmetry": 0.1, "isotope": "105Pd", "quadrupole_coupling_size_MHz": 61.3, "highest_NQR_line_MHz": 18.3}, "Ge1": {"Vzz_1e21_V_per_m2": 10.1, "asymmetry": 0.58, "isotope": "73Ge", "quadrupole_coupling_size_MHz": 47.9, "highest_NQR_line_MHz": 7.77}, "Ge2": {"Vzz_1e21_V_per_m2": 13.2, "asymmetry": 0.89, "isotope": "73Ge", "quadrupole_coupling_size_MHz": 62.4, "highest_NQR_line_MHz": 9.69}, "Ge3": {"Vzz_1e21_V_per_m2": -6.03, "asymmetry": 0.75, "isotope": "73Ge", "quadrupole_coupling_size_MHz": 28.6, "highest_NQR_line_MHz": 4.54}, "Ge4": {"Vzz_1e21_V_per_m2": -4.67, "asymmetry": 0.48, "isotope": "73Ge", "quadrupole_coupling_size_MHz": 22.1, "highest_NQR_line_MHz": 3.62}}}, "structure": {"cell": {"a": 16.906, "b": 4.305, "c": 8.858, "beta": 114.15}, "sites": [["La", "2a", 0, 0, 0], ["La", "4i", 0.284, 0, 0.3153], ["Pd", "2c", 0, 0, 0.5], ["Pd", "4i", 0.3579, 0, 0.0083], ["Ge", "4i", 0.119, 0, 0.4077], ["Ge", "4i", 0.1873, 0, 0.9072], ["Ge", "4i", 0.3723, 0, 0.741], ["Ge", "4i", 0.4801, 0, 0.3023]], "relaxed_in": "r²SCAN", "starting_structure": "a calculated one from the Alexandria database"}, "ground_state": {"method": "r²SCAN", "program": "our DFT code", "energy_above_hull_meV_per_atom": 109, "magnetic_order": "none"}, "notes_on_the_results": {"notes": ["The gradient at Pd1 and Pd2 is what is left of large parts that cancel. In our repeats of gradients over 0.3 × 10²¹ V/m² that passed our other checks, our DFT code's and VASP's sizes differed by over a quarter at 3 of 36 sites of Pd and 12 of 55 of Pt.", "At Pd1, Pd2, Ge1, Ge2, Ge3 and Ge4, a coarser mesh of k-points may change the gradient by up to a quarter, or by 0.04 × 10²¹ V/m² where it is small.", "Where the asymmetry is near 1, Vzz's sign and axis say little."]}, "run_times": {"this_property": ["Our DFT code, r²SCAN single point with electric field gradients, 2 runs (14 atoms): 39 s (384 k-points) and 52 s (756 k-points) on 16 vCPUs (Intel Xeon)."]}}